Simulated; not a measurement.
{"formula": "NbAl3", "space_group": "I4/mmm", "property": "formation and cohesive energy", "units": {"formation energy": "eV per atom", "cohesive energy": "eV per atom"}, "notes": ["These energies are for 0 K, without zero-point motion, and without spin–orbit coupling unless their method names it.", "The starting structure is a calculated one from the Materials Project, with 4 atoms in the primitive cell.", "A method without structure_from relaxed the crystal itself. Its time sums all of its runs on this crystal, with any search of magnetic orders. A method with structure_from starts from that ground state, whose runs its time leaves out, and so does one with relaxed_again_from, which then relaxes the crystal by its own method. Runs on elements and free atoms, which many crystals share, are mostly left out too. Machines differ, so like runs' times can differ severalfold. K-points are counted before symmetry."], "calculated": {"learned potentials": [{"method": "MACE-MPA-0 (a learned potential that was trained on PBE), at its own relaxed structure and not DFT's", "program": "UPET 0.3.1; MACE 0.3.16; ASE 3.30", "values": {"formation energy": -0.439}, "vCPU_hours": 0.19, "longest_run": "The learned potentials MACE-MPA-0, PET-MAD, PET-OMat and PET-OMATPES, relaxation in each (18 atoms): 33 s on 4 vCPUs (AMD EPYC)", "time_is_shared_with": ["PET-MAD", "PET-OMATPES", "PET-OMat"]}, {"method": "PET-MAD (a learned potential that was trained on r²SCAN), at its own relaxed structure and not DFT's", "program": "UPET 0.3.1; MACE 0.3.16; ASE 3.30", "values": {"formation energy": -0.472}, "vCPU_hours": 0.19, "longest_run": "The learned potentials MACE-MPA-0, PET-MAD, PET-OMat and PET-OMATPES, relaxation in each (18 atoms): 33 s on 4 vCPUs (AMD EPYC)", "time_is_shared_with": ["PET-OMATPES", "PET-OMat", "MACE-MPA-0"]}, {"method": "PET-OMat (a learned potential that was trained on PBE), at its own relaxed structure and not DFT's", "program": "UPET 0.3.1; MACE 0.3.16; ASE 3.30", "values": {"formation energy": -0.42}, "vCPU_hours": 0.19, "longest_run": "The learned potentials MACE-MPA-0, PET-MAD, PET-OMat and PET-OMATPES, relaxation in each (18 atoms): 33 s on 4 vCPUs (AMD EPYC)", "time_is_shared_with": ["PET-MAD", "PET-OMATPES", "MACE-MPA-0"]}, {"method": "PET-OMATPES (a learned potential that was trained on r²SCAN), at its own relaxed structure and not DFT's", "program": "UPET 0.3.1; MACE 0.3.16; ASE 3.30", "values": {"formation energy": -0.482}, "vCPU_hours": 0.19, "longest_run": "The learned potentials MACE-MPA-0, PET-MAD, PET-OMat and PET-OMATPES, relaxation in each (18 atoms): 33 s on 4 vCPUs (AMD EPYC)", "time_is_shared_with": ["PET-MAD", "PET-OMat", "MACE-MPA-0"]}], "the local density approximation": [{"method": "LDA", "program": "our DFT code", "notes": ["Its PAW files were made for PBE, and in tests two programs' LDA formation energies typically differed by 0.01 eV per atom, and by 0.02 in oxides."], "values": {"formation energy": -0.434}, "vCPU_hours": 0.061, "longest_run": "Our DFT code, LDA relaxation (4 atoms, 600 k-points, 5 steps): 10 s on 4 vCPUs (AMD EPYC)"}], "GGAs": [{"method": "AM05", "program": "VASP 6.6.1", "values": {"formation energy": -0.428}}, {"method": "BLYP", "program": "our DFT code", "values": {"formation energy": -0.414}, "vCPU_hours": 0.062, "longest_run": "Our DFT code, BLYP relaxation (4 atoms, 3,200 k-points, 5 steps): 13 s on 4 vCPUs (AMD EPYC)"}, {"method": "PBE", "program": "VASP 6.6.1", "values": {"formation energy": -0.427}}, {"method": "PBE", "program": "our DFT code", "values": {"formation energy": -0.423}, "vCPU_hours": 0.062, "longest_run": "Our DFT code, PBE relaxation (4 atoms, 3,456 k-points, 4 steps): 15 s on 4 vCPUs (AMD EPYC)"}, {"method": "PBEsol", "program": "our DFT code", "values": {"formation energy": -0.424}, "vCPU_hours": 0.059, "longest_run": "Our DFT code, PBEsol relaxation (4 atoms, 3,456 k-points, 5 steps): 15 s on 4 vCPUs (AMD EPYC)"}, {"method": "PBEsol", "program": "VASP 6.6.1", "values": {"formation energy": -0.427}}, {"method": "revPBE", "program": "our DFT code", "values": {"formation energy": -0.42}, "vCPU_hours": 0.066, "longest_run": "Our DFT code, revPBE relaxation (4 atoms, 3,456 k-points, 4 steps): 13 s on 4 vCPUs (AMD EPYC)"}, {"method": "RPBE", "program": "our DFT code", "values": {"formation energy": -0.419}, "vCPU_hours": 0.062, "longest_run": "Our DFT code, RPBE relaxation (4 atoms, 3,200 k-points, 5 steps): 15 s on 4 vCPUs (AMD EPYC)"}], "GGAs with dispersion forces": [{"method": "BEEF-vdW", "program": "VASP 6.6.1", "values": {"formation energy": -0.436}}, {"method": "optB86b-vdW", "program": "VASP 6.6.1", "values": {"formation energy": -0.423}}, {"method": "optB88-vdW", "program": "VASP 6.6.1", "values": {"formation energy": -0.424}}, {"method": "PBE+D3", "program": "our DFT code", "values": {"formation energy": -0.436}, "vCPU_hours": 0.081, "longest_run": "Our DFT code, PBE+D3 relaxation (4 atoms, 600 k-points, 5 steps): 9 s on 4 vCPUs (AMD EPYC)"}, {"method": "rev-vdW-DF2", "program": "VASP 6.6.1", "values": {"formation energy": -0.423}}, {"method": "revPBE+D3", "program": "our DFT code", "values": {"formation energy": -0.444}, "vCPU_hours": 0.14, "longest_run": "Our DFT code, revPBE+D3 relaxation (4 atoms, 3,888 k-points, 5 steps): 20 s on 16 vCPUs (Intel Xeon)"}, {"method": "rVV10", "program": "VASP 6.6.1", "values": {"formation energy": -0.421}}, {"method": "vdW-DF-cx", "program": "VASP 6.6.1", "values": {"formation energy": -0.42}}, {"method": "vdW-DF2", "program": "VASP 6.6.1", "values": {"formation energy": -0.419}}, {"method": "vdW-DF3-opt2", "program": "VASP 6.6.1", "values": {"formation energy": -0.424}}, {"method": "BEEF-vdW, with its ensemble's spread", "program": "VASP 6.6.1", "relaxed_again_from": "r²SCAN", "uncertainty_of_the_calculation": {"formation energy": 0.03}, "values": {"formation energy": -0.436}}], "meta-GGAs": [{"method": "LAK", "program": "VASP 6.6.1", "values": {"formation energy": -0.507}}, {"method": "MS2", "program": "VASP 6.6.1", "values": {"formation energy": -0.439}}, {"method": "OFR2", "program": "VASP 6.6.1", "notes": ["In our tests this functional took one or more elements, which it isn't run on, to energies that seem too low by over 0.1 eV per atom. A compound could do the same."], "values": {"formation energy": -0.447}}, {"method": "revTPSS", "program": "VASP 6.6.1", "notes": ["In our tests this functional took one or more elements, which it isn't run on, to energies that seem too low by over 0.1 eV per atom. A compound could do the same."], "values": {"formation energy": -0.433}}, {"method": "r²SCAN", "program": "our DFT code", "values": {"formation energy": -0.481, "cohesive energy": 4.78}, "vCPU_hours": 0.077, "longest_run": "Our DFT code, r²SCAN relaxation (4 atoms, 600 k-points, 4 steps): 10 s on 4 vCPUs (AMD EPYC 7R43)"}, {"method": "r²SCAN", "program": "VASP 6.6.1", "values": {"formation energy": -0.483, "cohesive energy": 4.79}}, {"method": "r²SCAN", "program": "ABINIT 10.8.3", "values": {"formation energy": -0.483}}, {"method": "r²SCAN+D3", "program": "our DFT code", "values": {"formation energy": -0.485}, "vCPU_hours": 0.084, "longest_run": "Our DFT code, r²SCAN+D3 single point with band energies (4 atoms, 800 k-points, bands at 301 k-points): 7 s on 4 vCPUs (AMD EPYC)"}, {"method": "r²SCAN+D4", "program": "our DFT code", "values": {"formation energy": -0.485}, "vCPU_hours": 0.092, "longest_run": "Our DFT code, r²SCAN+D4 relaxation (4 atoms, 600 k-points, 5 steps): 10 s on 4 vCPUs (AMD EPYC)"}, {"method": "r²SCAN+rVV10", "program": "our DFT code", "values": {"formation energy": -0.476, "cohesive energy": 4.98}, "vCPU_hours": 0.082, "longest_run": "Our DFT code, r²SCAN+rVV10 relaxation (4 atoms, 600 k-points, 5 steps): 11 s on 4 vCPUs (AMD EPYC)"}, {"method": "r²SCAN-L", "program": "VASP 6.6.1", "notes": ["In our tests this functional took one or more elements, which it isn't run on, to energies that seem too low by over 0.1 eV per atom. A compound could do the same."], "values": {"formation energy": -0.466}}, {"method": "SCAN", "program": "VASP 6.6.1", "values": {"formation energy": -0.474}}], "hybrid functionals": [{"method": "B3LYP", "program": "our DFT code", "values": {"formation energy": -0.54}, "vCPU_hours": 1.0, "longest_run": "Our DFT code, B3LYP relaxation (4 atoms, 432 k-points, 5 steps): 77 s on 16 vCPUs (AMD EPYC)"}, {"method": "HSE06", "program": "our DFT code", "values": {"formation energy": -0.523}, "vCPU_hours": 1.8, "longest_run": "Our DFT code, HSE06 relaxation (4 atoms, 432 k-points, 4 steps): 4.6 min on 16 vCPUs (Intel Xeon)"}, {"method": "HSE06", "program": "VASP 6.6.1", "values": {"formation energy": -0.525}}, {"method": "HSE06+D3", "program": "our DFT code", "values": {"formation energy": -0.536}, "vCPU_hours": 0.66, "longest_run": "Our DFT code, HSE06+D3 relaxation (4 atoms, 432 k-points, 5 steps): 60 s on 16 vCPUs (AMD EPYC)"}, {"method": "HSEsol", "program": "our DFT code", "values": {"formation energy": -0.525}, "vCPU_hours": 1.3, "longest_run": "Our DFT code, HSEsol relaxation (4 atoms, 432 k-points, 5 steps): 2.2 min on 16 vCPUs (AMD EPYC)"}, {"method": "PBE0", "program": "our DFT code", "values": {"formation energy": -0.563}, "vCPU_hours": 1.2, "longest_run": "Our DFT code, PBE0 relaxation (4 atoms, 432 k-points, 4 steps): 1.7 min on 16 vCPUs (AMD EPYC)"}, {"method": "r²SCAN0", "program": "our DFT code", "values": {"formation energy": -0.599}, "vCPU_hours": 1.3, "longest_run": "Our DFT code, r²SCAN0 single point (4 atoms, 432 k-points, spin-polarised): 1.7 min on 16 vCPUs (AMD EPYC)"}, {"method": "r²SCANh", "program": "our DFT code", "values": {"formation energy": -0.529}, "vCPU_hours": 1.3, "longest_run": "Our DFT code, r²SCANh single point (4 atoms, 432 k-points): 81 s on 16 vCPUs (Intel Xeon)"}], "the RPA": [{"method": "RPA", "program": "VASP 6.6.1", "structure_from": "r²SCAN", "uncertainty_of_the_calculation": {"formation energy": 0.03, "cohesive energy": 0.08}, "notes": ["The RPA's orbitals, r²SCAN's and not PBEsol's, were chosen here partly because they matched measured energies and volumes slightly better, in tests that may have included this crystal."], "values": {"formation energy": -0.46, "cohesive energy": 4.62}}]}, "without_a_value": [{"methods": ["AFQMC on cohesion, on r²SCAN in our DFT code"], "why": "Our set-up doesn't run it: As it's set up here, AFQMC walks closed shells at one k-point, so it takes only an insulator without moments, and this crystal isn't one."}, {"methods": ["diffusion Monte Carlo on cohesion, on r²SCAN in our DFT code"], "why": "Our set-up doesn't run it: As it's set up here, diffusion Monte Carlo takes only an insulator without moments, and this crystal isn't one."}]}